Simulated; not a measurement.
{"material": "amorphous SiO₂/largely crystalline HfO₂ with an oxide layer of 75% Sc and 25% Nb", "family": "dipole layers between amorphous silica and largely crystalline hafnia", "design": {"dopant": "Sc", "codopant": "Nb", "share": 25}, "added_cations_1e14_per_cm2": {"Nb": 1.81, "Sc": 5.44}, "method": "Learned potentials made this structure. NEP89 quenched the two films, and PET-MAD relaxed them, and then, with every mass set to 25 u, melted the middle of the stack at 5000 K, held it at 3200 K for 4.5 ps, cooled it to 1400 K in 9 ps and then to 100 K, and relaxed it. r²SCAN at 500 eV (PAW, Γ point, dipole correction) then relaxed it for up to 12 steps, towards 0.12 eV/Å. Atoms tagged 0 stayed where the potentials put them, and those tagged 2 moved as one body. The undoped stacks' and crystalline oxides' values were calculated beforehand in the DFT code, with the same PAW files. A threshold shift is the vacuum step of a blank, which is the same stack with a layer of HfO₂, less this stack's.", "check_against_measurements": "This method missed its check: for six elements, differences between mean shifts were 0.32 V off, where 0.25 was allowed and predicting no change gives 0.44. That supports a large change's direction, and not its size. The other quantities are unchecked. No measured shift was compared for Nb. Measured with Sc alone, in other stacks: −0.05 V for a whole film of its oxide, with fixed charge taken out (Adachi et al., ECS Transactions 11(4), 157, 2007).", "limits": "There is no silicon channel, gate metal or fixed charge, and the layer was put at the interface by hand. The potentials have no explicit long-range electrostatics. PET-MAD's energies favour large dipoles more than r²SCAN's do, so it probably exaggerates differences between layers. The slab's free faces can set its gap. The melt's height is fixed by an assumed volume for each oxide, which the added thickness mostly repeats.", "note": "This is one small glass. Its step scatters from glass to glass by 0.6 to 1.2 V, depending on the layer, so only the mean of many is a prediction. A state's shares are as the DFT code divides it among the atoms, and another division would give other shares.", "zero_of_the_shifts": "The blank only adds HfO₂ to HfO₂, which should shift nothing, yet its vacuum step lies 0.26 ± 0.05 V from that of the stack with no layer, for an unknown cause. So the zero of these shifts is unsure by about that much, and those from the blank were mostly more negative than the measured ones. This layer's mean shift is negative from the blank and positive from the stack with no layer, so the calculation doesn't show which way it moves a threshold.", "threshold_shift_of_all_cells_V": {"mean": -0.209, "standard_error": 0.058, "cells": 128, "mean_from_the_stack_with_no_layer": 0.055}, "r2SCAN": {"vacuum_step_hafnia_less_silica_eV": -0.875, "slab_gap_eV": 4.129, "highest_filled_state_shares": {"O": 0.95, "Si": 0.01, "Hf": 0.02, "Sc": 0.02, "Nb": 0.0}, "lowest_empty_state_shares": {"O": 0.32, "Si": 0.02, "Hf": 0.02, "Sc": 0.07, "Nb": 0.57}, "threshold_shift_V": -0.965, "largest_force_left_eV_per_angstrom": 0.12, "dopants": {"Nb": {"effective_coordination_number": 4.04, "oxygen_bond_angstrom": 1.888, "share_of_its_oxygens_on_Si": 0.33, "share_of_its_oxygens_on_Hf": 0.44}, "Sc": {"effective_coordination_number": 4.95, "oxygen_bond_angstrom": 2.087, "share_of_its_oxygens_on_Si": 0.39, "share_of_its_oxygens_on_Hf": 0.44}}, "Si_O_Si_bridges": 42, "oxygens_on_one_Si": 12, "O_O_bonds": 0}, "structure_from_the_learned_potentials": {"cell_angstrom": [10.5, 10.5, 29.0], "elements": "O Si O Si O O Si Si O Si O Si O O O O Si O O O O Si Si O O O Si O O O O O Si O O O O Si O O O O Si O O Si Si Si O O O Si O O Si O O O O O O Si Si O O O O O Si Si Si Si O Hf O O Hf O O O Hf Hf O O O Hf O Hf O Hf O O Hf O O O O Hf O O O O O Hf Hf O O Hf Hf O O Hf Hf O Hf O O Hf O O O O O O O O Hf O Hf O Hf O O O O O O Hf O O O Hf Hf Hf O O O O Sc Sc O O Sc Sc O Sc O Nb O O O Sc O O Nb O", "tags": "0011100001111100010101111001100101010111011010111111001101100000000000111122222221121211112122221211111121212222222221211112222111221212111121111111111111111111111111", "positions_angstrom": [[10.264, 2.8, 5.36], [2.263, 7.018, 6.905], [6.049, 5.532, 12.052], [6.28, 0.5, 12.146], [4.155, 8.857, 9.804], [3.798, 2.827, 8.15], [10.419, 5.594, 7.4], [8.931, 3.667, 5.869], [3.517, 6.931, 5.902], [7.602, 6.624, 15.538], [4.24, 1.06, 9.897], [4.669, 2.586, 9.501], [7.807, 4.123, 10.715], [6.961, 10.188, 13.344], [2.628, 7.058, 8.485], [5.298, 7.05, 7.726], [6.586, 6.3, 8.318], [2.74, 2.306, 13.895], [7.691, 7.498, 8.383], [8.507, 6.561, 10.671], [1.378, 5.684, 6.722], [0.98, 9.849, 12.748], [3.578, 0.955, 13.628], [8.993, 2.221, 9.676], [0.676, 10.349, 11.202], [4.754, 1.205, 6.208], [3.985, 2.627, 6.545], [6.178, 10.042, 10.828], [10.284, 10.251, 13.766], [5.816, 10.239, 8.179], [1.142, 0.468, 5.99], [7.36, 5.013, 15.844], [9.658, 3.0, 8.43], [0.64, 4.028, 13.817], [2.437, 2.69, 5.997], [3.209, 4.849, 13.905], [10.167, 6.987, 8.177], [7.709, 5.438, 11.617], [4.386, 3.847, 10.542], [4.385, 0.421, 14.949], [7.506, 3.908, 5.083], [1.696, 8.216, 10.427], [5.086, 10.173, 9.66], [3.308, 9.922, 7.3], [1.024, 8.239, 13.067], [5.055, 7.336, 6.138], [0.652, 9.381, 9.898], [9.022, 7.408, 9.332], [5.999, 5.74, 9.672], [7.24, 1.733, 11.672], [9.629, 8.799, 9.85], [4.957, 5.356, 10.824], [1.452, 8.335, 6.397], [1.031, 9.946, 8.397], [3.105, 7.651, 9.885], [6.293, 2.521, 9.325], [5.306, 8.948, 5.915], [3.706, 6.453, 10.894], [7.182, 7.655, 16.736], [5.923, 6.235, 5.273], [10.247, 4.506, 8.582], [1.723, 9.815, 6.975], [6.281, 4.722, 5.844], [6.855, 5.044, 7.333], [4.933, 3.802, 5.916], [8.547, 2.899, 7.252], [9.44, 5.187, 6.179], [0.447, 2.175, 7.845], [0.943, 2.064, 6.276], [4.836, 10.209, 6.873], [2.156, 3.709, 14.467], [7.56, 2.595, 10.354], [2.191, 5.638, 18.003], [0.936, 9.472, 18.421], [0.717, 6.473, 23.854], [0.712, 8.915, 23.915], [9.466, 2.527, 23.493], [2.463, 6.522, 21.895], [4.212, 6.472, 23.852], [2.464, 1.275, 21.911], [2.463, 7.768, 23.484], [4.044, 4.256, 18.218], [1.905, 3.66, 16.062], [9.463, 9.247, 22.102], [2.477, 10.386, 13.113], [5.966, 2.527, 23.493], [4.226, 0.156, 20.293], [6.038, 1.397, 19.824], [4.446, 8.646, 16.713], [2.232, 6.588, 19.794], [5.96, 6.526, 21.894], [2.191, 3.185, 18.748], [0.716, 5.11, 22.377], [2.464, 3.993, 22.096], [7.715, 8.915, 23.917], [0.714, 3.672, 23.912], [9.453, 10.251, 18.372], [9.464, 7.771, 23.486], [6.043, 0.036, 18.294], [5.073, 8.015, 19.571], [2.646, 8.164, 18.615], [4.274, 5.487, 16.542], [4.45, 2.691, 19.8], [9.391, 6.554, 19.759], [4.214, 10.362, 22.393], [0.756, 0.477, 20.165], [9.467, 6.523, 21.898], [0.714, 4.132, 17.65], [7.715, 10.363, 22.396], [5.966, 3.998, 22.098], [7.715, 1.23, 23.87], [2.464, 2.525, 23.493], [0.714, 10.362, 22.394], [9.468, 3.993, 22.094], [7.717, 5.109, 22.375], [0.717, 1.228, 23.87], [4.212, 8.913, 23.914], [9.32, 1.28, 19.734], [4.215, 1.227, 23.869], [3.826, 7.599, 14.461], [4.07, 5.482, 20.015], [8.75, 2.386, 14.114], [9.94, 2.786, 18.54], [5.965, 9.251, 22.106], [7.718, 3.672, 23.908], [5.965, 1.279, 21.911], [5.963, 7.769, 23.484], [9.686, 3.859, 16.217], [7.734, 9.403, 17.472], [7.822, 7.715, 19.209], [4.214, 5.109, 22.376], [2.463, 9.248, 22.102], [7.817, 5.33, 20.339], [9.465, 1.274, 21.912], [0.426, 7.912, 19.638], [7.712, 6.475, 23.848], [2.58, 0.242, 18.296], [2.685, 1.569, 19.806], [0.694, 5.359, 20.272], [7.358, 2.343, 16.672], [4.213, 3.67, 23.909], [7.998, 3.908, 17.764], [4.287, 9.43, 18.527], [6.188, 6.427, 19.694], [9.03, 9.453, 15.917], [9.504, 5.401, 18.131], [5.541, 3.115, 14.724], [4.6, 2.495, 17.244], [8.482, 0.307, 14.546], [2.387, 6.764, 13.525], [6.363, 6.96, 14.509], [7.58, 2.575, 19.355], [2.862, 7.226, 16.477], [5.394, 8.847, 15.015], [6.735, 10.422, 15.879], [0.002, 8.233, 15.032], [1.432, 6.65, 15.184], [9.316, 4.065, 14.396], [9.129, 6.764, 15.063], [4.793, 1.061, 12.529], [7.695, 0.194, 20.358], [5.172, 5.21, 14.831], [1.137, 8.77, 16.613], [8.463, 5.158, 13.0], [5.691, 1.789, 15.958], [6.138, 4.829, 18.379]]}, "structure_after_r2SCAN": {"cell_angstrom": [10.5, 10.5, 29.0], "elements": "O Si O Si O O Si Si O Si O Si O O O O Si O O O O Si Si O O O Si O O O O O Si O O O O Si O O O O Si O O Si Si Si O O O Si O O Si O O O O O O Si Si O O O O O Si Si Si Si O Hf O O Hf O O O Hf Hf O O O Hf O Hf O Hf O O Hf O O O O Hf O O O O O Hf Hf O O Hf Hf O O Hf Hf O Hf O O Hf O O O O O O O O Hf O Hf O Hf O O O O O O Hf O O O Hf Hf Hf O O O O Sc Sc O O Sc Sc O Sc O Nb O O O Sc O O Nb O", "tags": "0011100001111100010101111001100101010111011010111111001101100000000000111122222221121211112122221211111121212222222221211112222111221212111121111111111111111111111111", "positions_angstrom": [[10.264, 2.8, 5.36], [2.263, 7.018, 6.905], [6.069, 5.682, 12.067], [6.367, 0.627, 12.142], [4.159, 8.904, 9.799], [3.798, 2.827, 8.15], [10.419, 5.594, 7.4], [8.931, 3.667, 5.869], [3.517, 6.931, 5.902], [7.968, 7.322, 15.328], [4.217, 1.098, 9.884], [4.664, 2.632, 9.537], [7.842, 4.17, 10.91], [7.004, 10.316, 13.368], [2.628, 7.058, 8.485], [5.298, 7.05, 7.726], [6.586, 6.3, 8.318], [3.014, 2.926, 13.783], [7.691, 7.498, 8.383], [8.522, 6.614, 10.635], [1.378, 5.684, 6.722], [1.251, 10.377, 12.635], [3.827, 1.54, 13.608], [9.013, 2.291, 9.702], [0.893, 10.57, 11.04], [4.754, 1.205, 6.208], [3.985, 2.627, 6.545], [6.163, 10.145, 10.855], [10.518, 10.821, 13.565], [5.816, 10.239, 8.179], [1.142, 0.468, 5.99], [7.916, 5.752, 15.815], [9.658, 3.0, 8.43], [0.867, 4.587, 13.776], [2.437, 2.69, 5.997], [3.45, 5.438, 13.76], [10.167, 6.987, 8.177], [7.745, 5.578, 11.667], [4.368, 3.911, 10.555], [4.673, 1.17, 14.938], [7.506, 3.908, 5.083], [1.708, 8.234, 10.438], [5.082, 10.226, 9.667], [3.308, 9.922, 7.3], [1.374, 8.814, 13.062], [5.055, 7.336, 6.138], [0.702, 9.428, 9.908], [9.04, 7.459, 9.32], [6.03, 5.709, 9.67], [7.507, 1.709, 11.725], [9.677, 8.836, 9.875], [4.974, 5.41, 10.844], [1.452, 8.335, 6.397], [1.031, 9.946, 8.397], [3.114, 7.688, 9.869], [6.308, 2.565, 9.476], [5.306, 8.948, 5.915], [3.757, 6.53, 10.869], [7.432, 8.538, 16.33], [5.923, 6.235, 5.273], [10.247, 4.506, 8.582], [1.723, 9.815, 6.975], [6.281, 4.722, 5.844], [6.855, 5.044, 7.333], [4.933, 3.802, 5.916], [8.547, 2.899, 7.252], [9.44, 5.187, 6.179], [0.447, 2.175, 7.845], [0.943, 2.064, 6.276], [4.836, 10.209, 6.873], [2.411, 4.313, 14.372], [7.625, 2.67, 10.446], [2.668, 6.488, 17.908], [1.393, 10.331, 18.304], [1.201, 7.406, 23.744], [1.196, 9.848, 23.806], [9.95, 3.46, 23.383], [2.947, 7.455, 21.785], [4.696, 7.405, 23.742], [2.948, 2.207, 21.801], [2.947, 8.701, 23.374], [4.507, 5.065, 18.084], [2.268, 4.361, 15.974], [9.947, 10.18, 21.992], [2.684, 11.026, 13.036], [6.45, 3.46, 23.383], [4.705, 1.024, 20.166], [6.524, 2.244, 19.705], [4.786, 9.415, 16.592], [2.698, 7.449, 19.693], [6.444, 7.459, 21.785], [2.653, 4.071, 18.696], [1.2, 6.042, 22.267], [2.948, 4.925, 21.986], [8.199, 9.848, 23.807], [1.198, 4.604, 23.802], [9.91, 11.108, 18.236], [9.948, 8.703, 23.376], [6.506, 0.906, 18.132], [5.682, 8.94, 19.338], [3.128, 9.063, 18.62], [4.692, 6.209, 16.377], [4.948, 3.544, 19.642], [9.877, 7.433, 19.607], [4.698, 11.294, 22.283], [1.237, 1.336, 20.07], [9.951, 7.455, 21.788], [1.164, 4.959, 17.565], [8.199, 11.296, 22.286], [6.45, 4.93, 21.988], [8.199, 2.162, 23.76], [2.948, 3.457, 23.384], [1.198, 11.294, 22.284], [9.952, 4.926, 21.984], [8.201, 6.042, 22.265], [1.201, 2.16, 23.76], [4.696, 9.846, 23.804], [9.797, 2.116, 19.636], [4.699, 2.16, 23.759], [4.223, 8.142, 14.37], [4.576, 6.406, 19.918], [9.011, 2.876, 14.182], [10.424, 3.662, 18.536], [6.449, 10.184, 21.996], [8.202, 4.604, 23.798], [6.449, 2.211, 21.801], [6.447, 8.702, 23.374], [10.082, 4.494, 16.211], [8.172, 10.178, 17.372], [8.343, 8.562, 18.845], [4.698, 6.041, 22.267], [2.947, 10.18, 21.993], [8.29, 6.273, 20.211], [9.949, 2.206, 21.802], [0.887, 8.789, 19.535], [8.196, 7.407, 23.738], [3.023, 1.114, 18.162], [3.159, 2.423, 19.683], [1.145, 6.252, 20.168], [7.616, 3.227, 16.738], [4.697, 4.603, 23.8], [8.448, 4.742, 17.735], [4.737, 10.309, 18.35], [6.605, 7.269, 19.579], [9.437, 10.186, 15.828], [10.014, 6.266, 17.994], [5.958, 3.826, 14.571], [4.883, 3.304, 17.072], [8.708, 0.808, 14.338], [2.69, 7.35, 13.509], [6.718, 7.442, 14.273], [8.074, 3.446, 19.36], [3.271, 7.969, 16.4], [5.866, 9.332, 14.937], [7.17, 11.283, 15.738], [0.388, 8.924, 14.988], [1.792, 7.307, 15.2], [9.556, 4.566, 14.43], [9.458, 7.568, 14.806], [5.01, 1.464, 12.45], [8.162, 1.03, 20.242], [5.417, 5.86, 14.588], [1.575, 9.51, 16.548], [8.541, 5.519, 13.043], [6.064, 2.553, 15.873], [6.576, 5.679, 18.28]]}, "run_times": ["melt and quench of 2 cells with the learned potential PET-MAD, 64 runs (166 atoms): 2,977 to 4,756 s each on 4 vCPUs (AMD EPYC, Intel Xeon).", "r²SCAN relaxation, 128 runs (166 atoms): 106 to 1,069 s each on 16 vCPUs (AMD EPYC, Intel Xeon).", "HSE06 single point, 4 runs (166 atoms): 467 to 502 s each on 16 vCPUs (AMD EPYC)."]}